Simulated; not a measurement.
{"formula": "Ti2GeSi", "space_group": "P2_1/m", "property": "dilute substitutional solute", "of": {"solute": "B", "on_the_site_of": "Si"}, "method": {"name": "r²SCAN supercell, relaxed in a fixed cell and corrected for its strain", "program": "dft", "known_error": "In pure non-magnetic metals, plain r²SCAN missed 22 measured heats of solution by 0.13 eV on average and up to 0.5, 32 changes of volume by 0.6 Å³ and up to 3.8, with transition metals' the worst, and 18 bindings with a vacancy by 0.07 eV and up to 0.2, and all three heats at saturation were 0.3 to 0.7 eV too high; no compound was checked."}, "notes": ["One atom of B took the place of one of Si in a supercell of 64 atoms that repeats every 10.1 Å, and the atoms were relaxed in the fixed cell.", "No site between the atoms was calculated, and B usually prefers one in a metal. Each relaxation kept its starting symmetry, so a lower form with less would have been missed. Zero-point motion and the entropy of vibrations are left out."], "values": {"replaces": "Si", "heat_of_solution_from_its_element_eV": 0.33, "chemical_potential_of_the_replaced_atom_for_that_heat_from_its_element_eV": -0.27, "heat_of_solution_at_saturation_eV": 1.34, "change_of_volume_Å3_per_solute_atom": -8.3}, "structure": {"cell": {"a": 5.04, "b": 3.675, "c": 6.623, "beta": 90.23}, "sites": [["Ti", "2e", 0.126, 0.25, 0.1672], ["Ti", "2e", 0.3637, 0.25, 0.6872], ["Ge", "2e", 0.8379, 0.25, 0.5505], ["Si", "2e", 0.6421, 0.25, 0.043]], "relaxed_in": "r²SCAN", "starting_structure": "an ordered model of a disordered alloy, made by putting other elements into a structure from the Materials Project or the Crystallography Open Database and relaxing it with the learned potential PET-OMat"}, "ground_state": {"method": "r²SCAN", "program": "dft", "energy_above_hull_meV_per_atom": 15, "magnetic_order": "none"}, "notes_on_the_results": {"notes": ["Its heat of solution on Si is 0.33 eV, counted from α-rhombohedral B (space group R-3m). That is for the growth of the host that favours the solute most, with a chemical potential, counted from the element at 0 K, of −0.27 eV for Si, in equilibrium with solid Ti₅Ge₄ from the Materials Project and solid TiSi from the Materials Project. At saturation the heat on Si is 1.34 eV, with chemical potentials, counted from the elements at 0 K, of −1.01 eV for B and −0.27 eV for Si, in equilibrium with solid Ti₅Ge₄ from the Materials Project, solid TiSi from the Materials Project and solid TiB₂ from the Materials Project. The higher that is, the less dissolves there. The other elements' sites weren't calculated, and may be cheaper.", "Relaxing moves the nearest atoms: 2 Si by 0.12 Å inwards on average; 7 Ti by between 0.13 Å inwards and 0.01 Å outwards. By the cell's stress and the host's bulk modulus, each atom of B would shrink the crystal by 8.3 Å³, or 54% of a mean atom's volume. For the fixed cell's strain, 0.02 eV has been taken off its energy there. No moment was put on the solute."]}, "run_times": {"this_property": ["Choice of a supercell: 3 s on 16 vCPUs (AMD EPYC).", "r²SCAN single point, 5 runs: from 10 s (8 atoms, 1,152 k-points) to 2.6 min (64 atoms, 144 k-points) on 16 vCPUs (AMD EPYC), summing to 4.5 min.", "r²SCAN relaxation in a fixed cell, 2 runs (64 atoms, 18 k-points): 41 s (4 steps) and 51 s (5 steps) on 16 vCPUs (AMD EPYC).", "Together these used 98 vCPU-minutes.", "Its runs, timed or not, include those on the perfect crystal, but not any shared ones behind its elements' energies and its competing phases."]}}